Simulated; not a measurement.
{"formula": "RbAsBrF3", "space_group": "P-1", "property": "spin–orbit splittings at the band edges", "method": {"name": "r²SCAN with spin–orbit coupling", "program": "dft", "known_error": "In our tests on 11 semiconductors with no atom heavier than tellurium, r²SCAN's split-off energies were typically 5% under the measured ones (in Carrier and Wei, arXiv:cond-mat/0403409), while its gaps are usually too narrow, and its spin splittings have had only one test against measurement (Sakano et al., arXiv:1205.3005)."}, "notes": ["The bands, and so the gap, were made self-consistent with spin–orbit coupling, with no atom moved.", "The crystal has an inversion, which with time reversal keeps every level twofold, so no band's spins are split.", "Coordinates of k are in the reciprocal axes of the conventional cell.", "The remaining notes are on the crystal's structure and ground state.", "The gap of a halide in r²SCAN is typically 25 to 35% too narrow, by our tests."], "values": {"r²SCAN_gap_without_the_coupling_eV": 4.51, "r²SCAN_gap_with_the_coupling_eV": 4.44, "valence_top_at": "near k = (0.13, −0.08, 0.46)", "conduction_bottom_at": "zone-boundary point k = (0, 0.5, −0.5)", "valence_spin_splitting_meV": 0, "valence_spin_splitting_coefficient_α_eV_Å": 0, "conduction_spin_splitting_meV": 0, "conduction_spin_splitting_coefficient_α_eV_Å": 0}, "structure": {"cell": {"a": 4.689, "b": 7.766, "c": 8.598, "alpha": 113.04, "beta": 99.37, "gamma": 105.99}, "sites": [["Rb", "2i", 0.0085, 0.3333, 0.1745], ["As", "2i", 0.3368, 0.1593, 0.7154], ["Br", "2i", 0.4644, 0.7775, 0.5835], ["F", "2i", 0.2562, 0.7415, 0.1873], ["F", "2i", 0.2902, 0.1349, 0.9101], ["F", "2i", 0.3498, 0.4122, 0.8085]], "relaxed_in": "r²SCAN", "starting_structure": "a calculated one from the Open Quantum Materials Database"}, "ground_state": {"method": "r²SCAN", "program": "dft", "energy_above_hull_meV_per_atom": 0, "magnetic_order": "none"}, "notes_on_the_results": {"notes": ["Without the coupling, neither edge is a threefold level that lies clear of the other bands, so no split-off energy is given."]}, "run_times": {"this_property": ["r²SCAN+SOC single point with band energies (12 atoms, 45 k-points, with a search for the band edges over many further k-points): 11 s on 16 vCPUs (Intel Xeon)."]}}